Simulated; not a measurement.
{"formula": "ScMnCu4", "space_group": "F-43m", "property": "magnetocrystalline anisotropy and orbital moments", "method": {"name": "r²SCAN with spin–orbit coupling, by second variation with a local stand-in for r²SCAN's exchange–correlation kernel in the spins' response", "program": "dft", "known_error": "We haven't tested its orbital moments against measurements."}, "notes": ["Orbital moments are means over a site's atoms, within atomic spheres, in second variation, and positive where parallel to the atom's spin.", "The finest k-mesh has 512 points, with 57 empty bands and a smearing of 0.1 eV.", "The remaining notes are on the crystal's structure and ground state.", "r²SCAN can give a metal moments that are too large, or that the real one lacks, and can choose the wrong order."], "values": {"anisotropy_constant_MJ_per_m3": null, "spin_magnetisation_T": 0.63, "orbital_moments_μB": {"spins along a": {"Mn": 0.003, "Cu": 0.005}}}, "structure": {"cell": {"a": 6.923}, "sites": [["Sc", "4a", 0, 0, 0], ["Mn", "4c", 0.25, 0.25, 0.25], ["Cu", "16e", 0.6244, 0.6244, 0.6244]], "relaxed_in": "r²SCAN", "starting_structure": "a calculated one from the Alexandria database"}, "ground_state": {"method": "r²SCAN", "program": "dft", "energy_above_hull_meV_per_atom": 19, "magnetic_order": "ferromagnetic"}, "notes_on_the_results": {"notes": ["Spin–orbit coupling is added to the collinear state by second variation. In r²SCAN the spin moments within atomic spheres are Mn 4.22, Cu 0.06 μB.", "The crystal and its order are cubic, so to second order in the coupling no direction is favoured. The fourth-order constant that is left isn't calculated. In a metal it is usually some hundredths of a MJ/m³, but can be much more where an atom has a large orbital moment."]}, "run_times": {"this_property": ["r²SCAN single point with force-theorem magnetic anisotropy (6 atoms, 8×8×8 k-mesh, spin-polarised): 79 s on 4 vCPUs (Intel Xeon)."]}}